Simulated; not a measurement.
{"formula": "Ca2P6O17", "space_group": "P2_1", "property": "band gap", "method": {"name": "HSE06, without phonons or spin–orbit coupling, but for the values that name the coupling", "program": "dft"}, "notes": ["Coordinates of k are in the reciprocal axes of the conventional cell."], "structure": {"cell": {"a": 5.774, "b": 18.264, "c": 7.661, "beta": 111.13}, "sites": [["Ca", "2a", 0.0931, 0, 0.1097], ["Ca", "2a", 0.0951, 0.6457, 0.6044], ["P", "2a", 0.2741, 0.4062, 0.3307], ["P", "2a", 0.2811, 0.2407, 0.8286], ["P", "2a", 0.3115, 0.394, 0.7265], ["P", "2a", 0.3165, 0.2518, 0.2244], ["P", "2a", 0.4742, 0.0436, 0.5629], ["P", "2a", 0.4918, 0.603, 0.0466], ["O", "2a", 0.069, 0.4384, 0.1757], ["O", "2a", 0.0736, 0.2116, 0.6703], ["O", "2a", 0.1013, 0.4097, 0.7867], ["O", "2a", 0.1106, 0.2314, 0.2851], ["O", "2a", 0.1962, 0.3855, 0.5001], ["O", "2a", 0.2023, 0.2598, 0.9981], ["O", "2a", 0.2263, 0.0587, 0.4152], ["O", "2a", 0.2363, 0.585, 0.9145], ["O", "2a", 0.2907, 0.0897, 1.0075], ["O", "2a", 0.2962, 0.5708, 0.4575], ["O", "2a", 0.3942, 0.3365, 0.281], ["O", "2a", 0.4081, 0.3109, 0.7859], ["O", "2a", 0.4479, 0.7111, 0.7187], ["O", "2a", 0.465, 0.9405, 0.2174], ["O", "2a", 0.4556, 0.0651, 0.7575], ["O", "2a", 0.4854, 0.6889, 0.0998], ["O", "2a", 0.4878, 0.9554, 0.5898]], "relaxed_in": "r²SCAN", "starting_structure": "a calculated one from the Materials Project"}, "values": {"band_gap_eV": 7.39, "gap_type": "indirect", "valence_top_at": "zone-boundary point k = (0, 0, 0.5)", "conduction_bottom_at": "Γ", "least_direct_gap_eV": 7.42, "least_direct_gap_at": "Γ", "band_gap_with_spin_orbit_eV": 7.39}, "ground_state": {"method": "r²SCAN", "program": "dft", "energy_above_hull_meV_per_atom": 3, "band_gap_eV": 6.25, "magnetic_order": "none"}, "notes_on_the_results": {"notes": ["Spin–orbit coupling doesn't change the gap in r²SCAN on this structure, and so is taken not to change HSE06's."], "on_the_method": {"known_error": "In our tests on 19 crystals other than halides to which it gave over 6 eV, HSE06 missed the measured gap, mostly an edge of absorption, by 0.65 eV on average, and was usually too narrow."}}, "run_times": {"this_property": ["HSE06 single point with band energies (50 atoms, 10 k-points, bands at 6 k-points): 36 s on 32 vCPUs (AMD EPYC).", "r²SCAN+SOC single point with band energies (50 atoms, 12 k-points, with a search for the band edges over many further k-points): 5.8 min on 16 vCPUs (AMD EPYC).", "Together these used 1.9 vCPU-hours.", "Of these, the runs added for a study of the band edges with spin–orbit coupling (methods run: r²SCAN+SOC) used 92 vCPU-minutes.", "A calculation may also rest on runs that weren't added for it."]}}